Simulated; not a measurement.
{"formula": "Pt3GaB", "space_group": "P2_1/m", "property": "optical response and colour of a metal", "method": {"name": "r²SCAN", "program": "dft", "known_error": "In our tests on 21 metals, its reflectance near 633 nm missed the measured one by 4 percentage points in the median, but by 19 to 28 in copper, TiN and AuAl₂, and in an earlier test by 38 in VN."}, "notes": ["The spectrum is that of independent particles, without local fields or spin–orbit coupling. The free electrons' damping isn't calculated, but taken as 0.1 eV. The transitions between bands are smeared by 0.1 eV, and their lifetimes, which would smooth peaks and dips, are left out.", "A reflectance is a flat surface's at normal incidence, and the colour is that of its mirror reflection in daylight. They and ε are means over polarisations. The film is free-standing and has that mean ε, and the sunlight is AM1.5G. The sphere is far smaller than the wavelength, and a value for a range is a mean over photon energy.", "The lowest plasmon is taken as the first energy at which ε₁ rises through zero with an ε₂ under 2, or under 5 if that zero is sharp. The strongest peak of energy loss can lie far higher. Over 8 eV ε₁ often grazes zero, so the plasmon can be many eV wide, and another zero could have counted. Its energy hasn't been tested against measurement."], "caution": "The crystal's structure or ground state is in some doubt; see the notes after the results.", "structure": {"cell": {"a": 6.546, "b": 3.362, "c": 7.115, "beta": 115.67}, "sites": [["Pt", "2e", 0.0034, 0.25, 0.3201], ["Pt", "2e", 0.3221, 0.25, 0.9787], ["Pt", "2e", 0.6219, 0.25, 0.4101], ["Ga", "2e", 0.7584, 0.25, 0.8044], ["B", "2e", 0.2168, 0.25, 0.6547]], "relaxed_in": "r²SCAN", "starting_structure": "a calculated one from the Alexandria database"}, "values": {"unscreened_plasma_energy_of_free_electrons_eV": 4.69, "least_unscreened_plasma_energy_over_polarisations_eV": 3.51, "polarisation_of_plasmon_and_onset": "in the direction in which the crystal conducts best", "lowest_plasmon_eV": 19.22, "interband_onset_eV": null, "reflectance_percent": {"450 nm": 50, "550 nm": 52, "633 nm": 51, "650 nm": 52}, "permittivity_at_633_nm": {"ε1": 1.8, "ε2": 19}, "interband_ε2": {"0.5 eV": 51, "0.75 eV": 34, "1 eV": 30, "1.25 eV": 25, "1.5 eV": 22, "2 eV": 18, "3 eV": 13, "5 eV": 9.8}, "colour_CIELAB": {"L*": 77, "a*": -2, "b*": 2, "C*": 3}, "sunlight_absorbed_by_an_opaque_piece_percent": 43, "daylight_through_a_10_nm_film_percent": 23, "width_of_hyperbolic_range_eV": 0.0, "absorption_of_a_small_sphere_in_water_um2_per_um3": {"400 to 700 nm": 15, "700 to 1350 nm": 5.5}, "mean_interband_ε2_from_800_to_2500_nm": 30}, "ground_state": {"method": "r²SCAN", "program": "dft", "energy_above_hull_meV_per_atom": 97, "magnetic_order": "none"}, "notes_on_the_results": {"notes": ["The free electrons' plasma energy is 4.69 eV (5.2 along b, 5.2 at 14° from a and 3.5 at 39° from c). The plasmon is given for light polarised in the direction in which the crystal conducts best. That polarisation's ε₁ first rises through zero at 1.86 eV, but with an ε₂ of 16 that is too damped to count as a plasmon. The lowest zero that is sharp, or has little loss, is the plasmon at 19.22 eV.", "For light polarised in the direction in which the crystal conducts best, the ε₂ of the transitions between bands is already over 1 at 0.3 eV, the lowest energy that is looked at, so no onset is given. A clear window, in which it stays under 1 just above the plasmon, is looked for only where the plasmon lies under 5 eV.", "At 633 nm, by axis, ε is −1.7 + 19i at 26° from c, 2.0 + 16i along b and 5.1 + 21i at 52° from a. Depending on the polarisation, the reflectance runs from 48 to 54%, a contrast of 6 points.", "The absorption of a small sphere of it in water has no strong, clear peak between 0.5 and 5 eV, but rises to 45 μm² per μm³ by 5 eV. The sphere's plasmon needs ε₁ near −3.5 and a small ε₂.", "From 0.82 eV to 3.05 eV, ε₁ is negative for one polarisation and positive for another, and that is the widest of several such stretches. But to count as hyperbolic it has to be larger in size than ε₂ in both, and no such range is 0.05 eV wide. Within that stretch it comes nearest at 1.38 eV, where ε is −8.9 + 21i at 27° from a and 9.6 + 24i at 52° from c.", "The remaining notes are on the crystal's structure and ground state.", "Started from a learned potential's guess instead, DFT relaxes the crystal into another form, with space group P2_1/m and 13.80 Å³ per atom, which is 19 meV per atom lower.", "Another structure of this formula, one from Alexandria in space group R32, lies 88 meV per atom below the crystal."]}, "run_times": {"this_property": ["r²SCAN single point with independent-particle optics (10 atoms, 432 k-points, 216-point k-mesh for the optics, 146 bands, k·p interpolation between the k-points): 49 s on 16 vCPUs (Intel Xeon)."]}}